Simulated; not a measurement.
{"property": "adsorption energy", "adsorbate": "SiH3(NEt2)", "adsorbate_name": "(diethylamino)silane", "adsorbate_formula": "C4H13NSi", "surface": "bare anatase TiO₂(101)", "series": ["Adsorption of the monoaminosilanes on bare anatase TiO₂(101), changing the amino group", "Adsorption of SiH3(NEt2) on bare oxides, changing the oxide"], "definition": "The energy of the slab with one adsorbate, less those of the relaxed clean slab and the free adsorbate, so that a negative one means binding. It has no zero-point, thermal or spin–orbit term.", "method": "Plane-wave PAW DFT, with a dipole correction and Gaussian smearing of 0.01 eV, extrapolated to none. r²SCAN+rVV10 relaxed the slabs at a cutoff of 570 eV with the Γ point. rev-vdW-DF2, RPBE-D3, HSE06-D3 and ωB97M-V are self-consistent single points on those structures, at 510 eV (570 for ωB97M-V). D3 is the dftd3 library's, with zero damping for RPBE and Becke–Johnson damping for HSE06. The free adsorbate is in a box, at Γ, relaxed from a conformer that the learned potential OrbMol chose. The DFT code's cutoffs are the middle of a smooth edge, and its single points have its search for lower electronic states. The slab's runs have no spin, and that with the adsorbate was tested for a magnetic state.", "slab": "The slab was cut from the bulk crystal, with 4 corrugated layers, of which the lowest is held. Its back is bare and relaxed. Its cell has 96 O and 48 Ti, and one adsorbate on one side, which is 0.86 per nm².", "search": "The learned potential PET-MAD with D3 and another learned potential proposed poses from 240 starts and 48 further moves. DFT took a few steps in 10 trials, and went on to relax 5. The search was for the whole molecule, and didn't look for its reactions, whose products may lie much lower. Starts were put in contact, so a barrier may lie between the gas and a structure here.", "known_errors": "Against 25 measured energies of small molecules on bare MgO, TiO₂ and ZnO, r²SCAN+rVV10 passed our check. It missed them by 0.12 eV on average (20% of their mean), always binding too strongly, and changes between like cases by 0.08 eV (23%). The other methods' errors in the energies were 9% in rev-vdW-DF2, 17% in RPBE-D3, 24% in HSE06-D3 and 19% in ωB97M-V. None of those adsorbates had Si, so this case counts as unchecked. In 76 adsorptions of molecules on silicon and, less often, its oxide and nitride, mostly weak ones, the mean differences from our values corrected to CCSD(T) were 8% (0.05 eV) for r²SCAN+rVV10, 10% for rev-vdW-DF2, 12% for ωB97M-V, 15% for RPBE-D3 and 17% for HSE06-D3. In 70 random cases, two searches that were at least as thorough as this one differed by over 0.05 eV in five (by up to 1.2 eV, or about 50%), and in a sixth only one of them found a minimum with the molecule whole. So a lower structure is missed in a few per cent or more. In 25 cases, 1.3 to 2 times the area moved the energy by 0.02 eV on average (1%), and 0.19 at most. In 27 cases on nine crystalline faces, a slab half as thick again moved it by 0.01 eV on average (1%) and 0.08 at most, but on rutile TiO₂(110) the thickness moved it by up to 0.3 eV (12%).", "adsorption_energy_eV": {"r²SCAN+rVV10": -1.03, "rev-vdW-DF2": -0.84, "RPBE-D3": -0.97, "HSE06-D3": -1.16, "ωB97M-V": -1.11}, "agreement": "The 5 functionals agree on the sign. They span 0.32 eV, or 31% of r²SCAN+rVV10's value.", "log10_of_the_desorption_rate_per_s": {"about": "Only an estimate, which takes the binding energy for the barrier. Its prefactor of 1e16 per second is assumed, and could be off by two or three powers of ten. Each 0.1 eV of error in the energy is about another, and r²SCAN+rVV10 mostly binds too strongly, so the true rate is probably higher, and may lie outside the range. A reaction may come first.", "150 °C": {"r²SCAN+rVV10": 4, "range_over_the_functionals": [2, 6]}, "300 °C": {"r²SCAN+rVV10": 7, "range_over_the_functionals": [6, 9]}}, "in_r²SCAN+rVV10": {"geometry": {"about": "A bond here is a distance within 0.4 Å of the sum of two covalent radii, or 0.3 Å with H.", "binding": "Its N is bonded to 1 Ti of the surface.", "bonds_to_the_surface": {"adsorbate N (which had bonds to 2 C and 1 Si) to surface Ti (which had bonds to 5 O)": {"ang": [2.43], "bond_index_ICOBI": [0.29]}}, "height_of_its_lowest_N_over_the_outermost_O_ang": 1.71, "its_most_changed_bonds_free_and_adsorbed_ang": {"Si–N": [[1.716, 1.793]], "C–N": [[1.46, 1.509], [1.459, 1.498]], "Si–H": [[1.484, 1.47], [1.496, 1.486], [1.484, 1.483]]}, "angles_free_and_adsorbed_deg": {"at its bonded N": [[116.2, 119.2, 119.9], [108.7, 109.4, 112.5]]}, "largest_move_in_the_slab_but_for_H_ang": {"Ti": 0.2}, "shortest_distance_to_its_periodic_images_ang": 5.44}, "parts_of_the_energy_eV": {"straining_the_slab": 0.29, "straining_the_adsorbate": 0.37, "between_its_periodic_images_without_the_slab": -0.01, "joining_the_two_in_those_shapes": -1.68}, "rVV10's_term_within_the_whole_eV": -0.51, "bader_charges_e": {"net_on_the_adsorbate's_atoms": 0.11, "at_its_closest_bonds_before_and_after": {"adsorbate N (which had bonds to 2 C and 1 Si)": [-1.54, -1.47], "surface Ti (which had bonds to 5 O)": [2.29, 2.32]}}, "dipole_of_the_free_adsorbate_debye": 1.23, "shift_of_the_vacuum_level_on_adsorption_eV": -0.74, "other_relaxed_structures": [{"binding": "Its N is bonded to 1 Ti of the surface; 1 of its H is bonded to 1 Ti of the surface; its Si is bonded to 1 O of the surface.", "closest_bonds": ["adsorbate N (which had bonds to 2 C and 1 Si) to surface Ti (which had bonds to 5 O), 2.23 Å", "adsorbate H (which had bonds to 1 Si) to surface Ti (which had bonds to 5 O), 1.86 Å"], "energy_from_the_same_zero_eV": -0.88}, {"binding": "It is split into C4H12NSi (bonded to the surface's O) and H (bonded to the surface's Ti). Within the adsorbate 1 Si–H bond opened.", "energy_from_the_same_zero_eV": -0.99}], "structure": {"about": "In Å, from the slab's nearest atom, with z along the outward normal.", "cell_ang": [[11.325, 0.0, 0.0], [0.0, 10.247, 0.0], [0.0, 0.0, 34.0]], "adsorbate": ["Si -0.46 3.81 2.38", "H -0.58 3.88 3.86", "H -0.31 5.18 1.86", "H 0.69 2.95 2.05", "C -4.42 2.87 2.39", "C -3.15 3.70 2.35", "N -1.94 3.03 1.74", "C -1.89 1.56 2.03", "C -1.72 1.17 3.49", "H -5.26 3.53 2.62", "H -4.39 2.09 3.15", "H -4.63 2.37 1.44", "H -3.32 4.61 1.78", "H -2.92 4.00 3.38", "H -1.07 1.15 1.45", "H -2.80 1.11 1.62", "H -2.45 1.66 4.14", "H -1.86 0.09 3.58", "H -0.73 1.41 3.87"], "nearest_atoms_of_the_slab": ["O 0.00 0.00 0.00", "O -3.86 0.01 0.00", "O -1.99 5.21 0.06", "O -3.84 3.03 -0.67", "Ti -1.95 3.51 -0.65", "O -0.03 3.02 -0.60", "Ti -5.73 3.52 -0.85", "O 1.85 5.12 0.04", "O -1.93 1.57 -1.34", "O -5.69 5.12 0.03", "Ti -0.05 1.19 -1.42", "O -5.72 1.57 -1.41", "Ti 1.85 3.52 -0.84", "Ti -3.82 1.19 -1.43", "O -0.05 6.69 -1.37", "O -7.60 3.00 -0.59", "Ti -0.05 -1.60 -0.87", "Ti -1.94 6.28 -1.40", "Ti -3.82 -1.59 -0.87", "O -3.83 6.70 -1.40", "O 1.84 1.57 -1.41"]}}, "orbital_levels_from_the_vacuum_eV": {"about": "A thin slab's edges differ from a thick crystal's, and may be those of either face. An empty level within 1.2 eV of the vacuum is left out.", "r²SCAN+rVV10": {"clean_slab_over_the_whole_zone": {"highest_filled": -7.73, "lowest_empty": -4.96}, "free_adsorbate": {"highest_filled": -5.28}, "clean_slab_on_the_mesh": {"highest_filled": -7.85, "lowest_empty": -4.96}, "with_the_adsorbate_on_the_mesh": {"highest_filled": -6.6, "lowest_empty": -4.22, "shares_of_those_on_the_adsorbate": [0.82, 0.0]}}, "HSE06": {"clean_slab_over_the_whole_zone": {"highest_filled": -8.46, "lowest_empty": -4.55}, "free_adsorbate": {"highest_filled": -5.97}, "clean_slab_on_the_mesh": {"highest_filled": -8.58, "lowest_empty": -4.55}, "with_the_adsorbate_on_the_mesh": {"highest_filled": -7.27, "lowest_empty": -3.82, "shares_of_those_on_the_adsorbate": [0.83, 0.0]}}}, "runs_below": "They are those on the slab with its adsorbate, and any that ran out of memory. The references' had like inputs, and are left out with their warnings. The first steps were stopped after six on purpose, which the DFT code can call a failure.", "run_times": ["relaxations with a learned potential, and not DFT (163 atoms): 35 s on one shared H100.", "search for poses with the learned potential PET-MAD-S 1.6.0 and D3 (163 atoms): 2,592 s on 16 vCPUs (AMD EPYC).", "r²SCAN+rVV10 first steps from several poses in the DFT code, 3 runs (163 atoms): 283 to 541 s each on 8 vCPUs (AMD EPYC).", "r²SCAN+rVV10 relaxation, 5 runs (163 atoms): 62 to 883 s each on 8 vCPUs (AMD EPYC, Intel Xeon).", "run in the DFT code that needed more memory, 5 runs: 186 to 1,107 s each on 8 vCPUs (AMD EPYC).", "r²SCAN+rVV10 single point, 4 runs (163 atoms): 145 to 563 s each on 16 vCPUs (AMD EPYC, Intel Xeon).", "rev-vdW-DF2 and RPBE single points (163 atoms): 54 s on 8 vCPUs (AMD EPYC).", "HSE06 single point (163 atoms): 637 s on 8 vCPUs (AMD EPYC).", "ωB97M-V single point (163 atoms): 2,443 s on 16 vCPUs (Intel Xeon)."]}